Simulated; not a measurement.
{"formula": "CsGdBeS3", "space_group": "Cmcm", "property": "magnetic ordering temperature, exchange couplings and magnons", "method": {"name": "r²SCAN+rVV10 fit to collinear orders' energies, with a classical Monte Carlo", "program": "The DFT code and UppASD 6.0.2", "known_error": "Our tests had too few crystals with such spins to give its error."}, "notes": ["The couplings are from the energies of collinear orders, with the relaxed crystal held. 12 runs were made, in cells of up to 24 atoms. The k-meshes have 16 to 48 points.", "The Curie–Weiss temperature is much rougher than an ordering temperature, and can have the wrong sign where couplings compete.", "A coupling's neighbours are the number of such pairs that an atom of its first site has, on average.", "With the same couplings, quantum spins S would have mean-field and Curie–Weiss temperatures (S + 1)/S times as large as these classical ones.", "The model leaves out the spins' dipolar energy, which matters where they order at a few kelvin.", "The remaining notes are on the crystal's structure and ground state.", "The gap in r²SCAN+rVV10 is typically 20 to 30% too narrow, by our tests.", "r²SCAN+rVV10 can choose the wrong magnetic order, or give one to a crystal that really has none."], "caution": "Some of these results are doubtful; see the notes after them.", "structure": {"cell": {"a": 3.923, "b": 15.226, "c": 10.497}, "sites": [["Cs", "4c", 0, 0.2644, 0.25], ["Gd", "4a", 0, 0, 0], ["Be", "4c", 0, 0.5435, 0.25], ["S", "4c", 0, 0.9562, 0.25], ["S", "8f", 0, 0.3867, 0.5796]], "relaxed_in": "r²SCAN+rVV10", "starting_structure": "a calculated one from the Open Quantum Materials Database"}, "values": {"neel_temperature_K": 4.1, "mean_field_temperature_K": 10.0, "curie_weiss_temperature_K": -9.7, "model_keeps_the_order": true, "magnon_bandwidth_meV": 0.74, "fastest_magnon_speed_km_per_s": 0.43, "mean_spins_with_what_they_induce_μB": {"Gd": 7.0}, "chief_couplings": [{"pair": "Gd–Gd", "distance_Å": 3.92, "neighbours": 2, "spins": "opposed", "J_meV": -0.57}, {"pair": "Gd–Gd", "distance_Å": 5.25, "neighbours": 2, "spins": "opposed", "J_meV": -0.7}, {"pair": "Gd–Gd", "distance_Å": 6.55, "neighbours": 4, "spins": "parallel", "J_meV": 0.01}]}, "ground_state": {"method": "r²SCAN+rVV10", "program": "dft", "energy_above_hull_meV_per_atom": 41, "magnetic_order": "antiferromagnetic"}, "notes_on_the_results": {"notes": ["They are fitted to E = −Σ J e·e over pairs of unit vectors, so a positive J favours parallel spins. There are 4 couplings, out to 7.9 Å, which take in those of longer bonds. Of the couplings, 1 is too small to tell from none, and taken as none. The fit has no separate term for one bond within that reach, at 7.85 Å, so its coupling is either missing or taken in by others. The model lacks a coupling between spins two steps apart along a row of neighbours, at 7.8 Å, which no order in a merely doubled cell can show. The fit misses the energies by 0.01 meV per spin, where those energies span 2.5 meV per spin.", "All of one atom's couplings add up to: Gd +2.57 meV. In such a sum each counts as positive where it favours this order. In the model, parallel spins lie 2.5 meV per spin above this order, with the structure held.", "In the model this order is stable against every small turn, so no spiral, canting or other order lies lower. But the coupling that the model lacks, two steps along a row, can turn such an order into a spiral, and usually lowers the ordering temperature. So a spiral isn't ruled out for the crystal.", "In one direction its order has next to no stiffness, since its layers or chains are hardly coupled or since couplings cancel, and a lone layer or chain of such spins never quite orders. So the Monte Carlo's figure is only an estimate: the temperature at which the order spreads across the finite sample that was simulated, or across one of its layers. Whether and where the real crystal orders would depend on its anisotropy and on quantum fluctuations, which are left out.", "The magnons are from linear spin-wave theory without anisotropy. The long waves' speed in the slowest direction couldn't be settled."]}, "run_times": {"this_property": ["r²SCAN+rVV10 single point, 11 runs (spin-polarised): from 6 s to 19 s (both of those: 24 atoms, 20 k-points) on 16 vCPUs, summing to 2.4 min.", "r²SCAN+rVV10 single point (12 atoms, 48 k-points, spin-polarised): 33 s on 4 vCPUs (Intel Xeon).", "UppASD, classical Heisenberg Monte Carlo temperature scan with the model's ground state and spin waves (4 spins and 16 couplings per cell, supercells of some thousands of spins): 30 s on 16 vCPUs (AMD EPYC).", "Together these used 48 vCPU-minutes."]}}